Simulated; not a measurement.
{"formula": "PdAuBi", "space_group": "I4mm", "property": "optical response and colour of a metal", "method": {"name": "r²SCAN", "program": "dft", "known_error": "In our tests on 21 metals, its reflectance near 633 nm missed the measured one by 4 percentage points in the median, but by 19 to 28 in copper, TiN and AuAl₂, and in an earlier test by 38 in VN."}, "notes": ["The spectrum is that of independent particles, without local fields or spin–orbit coupling. The free electrons' damping isn't calculated, but taken as 0.1 eV. The transitions between bands are smeared by 0.1 eV, and their lifetimes, which would smooth peaks and dips, are left out.", "A reflectance is a flat surface's at normal incidence, and the colour is that of its mirror reflection in daylight. They and ε are means over polarisations. The film is free-standing and has that mean ε, and the sunlight is AM1.5G. The sphere is far smaller than the wavelength, and a value for a range is a mean over photon energy. The dip is the lowest clear local minimum from 390 to 750 nm, and its place is only rough.", "r²SCAN puts the filled d bands of Au too high, so any transitions from them begin too low, in a true metal by some tenths of an eV.", "The lowest plasmon is taken as the first energy at which ε₁ rises through zero with an ε₂ under 2, or under 5 if that zero is sharp. The strongest peak of energy loss can lie far higher. Over 8 eV ε₁ often grazes zero, so the plasmon can be many eV wide, and another zero could have counted. Its energy hasn't been tested against measurement."], "structure": {"cell": {"a": 3.703, "c": 8.791}, "sites": [["Pd", "2a", 0, 0, 0], ["Au", "2a", 0, 0, 0.3366], ["Bi", "2a", 0, 0, 0.6594]], "relaxed_in": "r²SCAN", "starting_structure": "a calculated one from the Alexandria database"}, "values": {"unscreened_plasma_energy_of_free_electrons_eV": 6.59, "least_unscreened_plasma_energy_over_polarisations_eV": 6.19, "polarisation_of_plasmon_and_onset": "none, as they are those of the mean ε", "lowest_plasmon_eV": 13.49, "interband_onset_eV": null, "reflectance_percent": {"450 nm": 61, "550 nm": 57, "633 nm": 55, "650 nm": 55}, "permittivity_at_633_nm": {"ε1": -0.08, "ε2": 20}, "dip_in_reflectance": {"wavelength_nm": 600, "reflectance_percent": 55}, "interband_ε2": {"0.5 eV": 32, "0.75 eV": 31, "1 eV": 29, "1.25 eV": 24, "1.5 eV": 19, "2 eV": 20, "3 eV": 14, "5 eV": 6.7}, "plasmonic_quality_−ε1/ε2_at_633_nm": 0.0, "colour_CIELAB": {"L*": 80, "a*": -2, "b*": -3, "C*": 4}, "sunlight_absorbed_by_an_opaque_piece_percent": 35, "daylight_through_a_10_nm_film_percent": 19, "width_of_hyperbolic_range_eV": 0.0, "absorption_of_a_small_sphere_in_water_um2_per_um3": {"400 to 700 nm": 14, "700 to 1350 nm": 5.5}, "mean_interband_ε2_from_800_to_2500_nm": 27}, "ground_state": {"method": "r²SCAN", "program": "dft", "energy_above_hull_meV_per_atom": 111, "magnetic_order": "none"}, "notes_on_the_results": {"notes": ["The free electrons' plasma energy is 6.59 eV (6.8 across c and 6.2 along c). The mean ε₁ first rises through zero at 1.97 eV, but with an ε₂ of 20 that is too damped to count as a plasmon. The lowest zero that is sharp, or has little loss, is the plasmon at 13.49 eV.", "Up to 8 eV, the mean ε₂ of the transitions between bands has local peaks of 33 at 0.6 eV and 25 at 2.4 eV. It is already over 1 at 0.3 eV, the lowest energy that is looked at, so no onset is given. A clear window, in which it stays under 1 just above the plasmon, is looked for only where the plasmon lies under 5 eV.", "At 633 nm, by axis, ε is −4.1 + 20i across c and 7.9 + 20i along c. Depending on the polarisation, it reflects 58% across c and 49% along c, a contrast of 9 points.", "The absorption of a small sphere of it in water has no strong, clear peak between 0.5 and 5 eV, but rises to 80 μm² per μm³ by 5 eV. The sphere's plasmon needs ε₁ near −3.5 and a small ε₂.", "From 1.60 eV to 2.40 eV, ε₁ is negative for one polarisation and positive for another, and that is the widest of several such stretches. But to count as hyperbolic it has to be larger in size than ε₂ in both, and no such range is 0.05 eV wide. Within that stretch it comes nearest at 1.76 eV, where ε is −5.7 + 20i across c and 4.8 + 17i along c.", "The remaining notes are on the crystal's structure and ground state.", "Another structure of this formula, one from Alexandria in space group Cmcm, lies 60 meV per atom below the crystal."]}, "run_times": {"this_property": ["r²SCAN single point with independent-particle optics (3 atoms, 972 k-points, 486-point k-mesh for the optics, 51 bands, k·p interpolation between the k-points): 52 s on 4 vCPUs (Intel Xeon)."]}}